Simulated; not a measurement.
{"series": "Dopants on 3.12% of the Ga sites of GaAlAs₂ (3.4×10²⁰ cm⁻³)", "what_changes": "the dopant", "about": "These values are gathered from the members' own records, and the series may have further members that aren't given here. A pair of members is compared in the methods that have both. The methods disagree on it if two put it in opposite orders, each by more than any stated margin, and it's otherwise too close to tell if one is within that margin. Signs are counted likewise. A percentage is null where the mean size is within the margin. Agreement between methods doesn't show that they're right.", "quantities": [{"quantity": "free electrons for each dopant, with holes negative", "methods_and_checks": ["Plane-wave PAW calculations in VASP 6.6.1 (our patched build) of ordered supercells with the undoped lattice, on r²SCAN's structures (with rVV10 in a layered host), with no spin–orbit coupling. Our own script unfolds their bands onto the host's."], "members": [{"member": "Be", "r²SCAN": -1.0, "TASK": -1.0, "LAK": -1.0}, {"member": "C", "note": "In r²SCAN, TASK and LAK a band edge isn't well defined.", "r²SCAN": 0.0, "TASK": 0.0, "LAK": 0.0}, {"member": "Mg", "r²SCAN": -1.0, "TASK": -1.0, "LAK": -1.0}, {"member": "Si", "r²SCAN": 1.0, "TASK": 1.0, "LAK": 1.0}, {"member": "Zn", "r²SCAN": -1.0, "TASK": -1.0, "LAK": -1.0}, {"member": "Cd", "r²SCAN": -1.0, "TASK": -1.0, "LAK": -1.0}], "agreement": {"margin": 0.15, "all methods": {"on_each_member's_sign": {"agree": 5, "disagree": 0, "too_close_to_tell": 1}, "on_each_pair's_order": {"agree": 9, "disagree": 0, "too_close_to_tell": 6}}, "TASK against r²SCAN": {"on_each_member's_sign": {"agree": 5, "disagree": 0, "too_close_to_tell": 1}, "on_each_pair's_order": {"agree": 9, "disagree": 0, "too_close_to_tell": 6}, "mean_difference": 0.0, "mean_absolute_difference_as_percent_of_the_mean_size": 0.0, "mean_absolute_difference_in_changes_between_members_as_percent_of_their_mean_size": 0.0}, "LAK against r²SCAN": {"on_each_member's_sign": {"agree": 5, "disagree": 0, "too_close_to_tell": 1}, "on_each_pair's_order": {"agree": 9, "disagree": 0, "too_close_to_tell": 6}, "mean_difference": 0.0, "mean_absolute_difference_as_percent_of_the_mean_size": 0.0, "mean_absolute_difference_in_changes_between_members_as_percent_of_their_mean_size": 0.0}}}, {"quantity": "the change in the gap between the host's band edges, at the undoped lattice, in eV", "methods_and_checks": ["Plane-wave PAW calculations in VASP 6.6.1 (our patched build) of ordered supercells with the undoped lattice, on r²SCAN's structures (with rVV10 in a layered host), with no spin–orbit coupling. Our own script unfolds their bands onto the host's. None of these functionals has the carriers' dynamical screening, which narrows a real doped crystal's gap, and only the hybrid has part of their exchange. The gap's narrowing by carriers missed our check: for Si in β-Ga₂O₃ and Zn in GaAs, HSE06 gave only about 12% of that inferred from measurements, and the meta-GGAs about 5%. For 11 isovalent dopants in tetrahedral hosts and In₂O₃, HSE06's change of gap, with the lattice free, always had the measured sign, and a median error of 0.02 eV, or 18% (15 to 34% in the meta-GGAs). It missed our check on the differences between one host's dopants. The array's shape matters. For 147 dopants in two shapes of cell, scaled to one concentration, r²SCAN's change of gap differed by a median of 0.012 eV (28% of it), and for one in ten by over 0.04 eV, or more than its own size. The edges are the host's own, at Γ and at R, and each is the mean of any states that the dopant splits, at one k-point of the cell. Its own states, a split-off one or another valley may lie further into the gap."], "members": [{"member": "Be", "r²SCAN": 0.006, "TASK": 0.005, "LAK": 0.0}, {"member": "C", "note": "In r²SCAN, TASK and LAK a band edge isn't well defined."}, {"member": "Mg", "r²SCAN": 0.01, "TASK": 0.011, "LAK": 0.002}, {"member": "Si", "r²SCAN": -0.047, "TASK": -0.051, "LAK": -0.052}, {"member": "Zn", "r²SCAN": -0.015, "TASK": -0.018, "LAK": -0.023}, {"member": "Cd", "r²SCAN": -0.039, "TASK": -0.046, "LAK": -0.054}], "agreement": {"margin": 0.01, "all methods": {"on_each_member's_sign": {"agree": 3, "disagree": 0, "too_close_to_tell": 2}, "on_each_pair's_order": {"agree": 8, "disagree": 0, "too_close_to_tell": 2}}, "TASK against r²SCAN": {"on_each_member's_sign": {"agree": 3, "disagree": 0, "too_close_to_tell": 2}, "on_each_pair's_order": {"agree": 8, "disagree": 0, "too_close_to_tell": 2}, "mean_difference": -0.0028, "mean_absolute_difference_as_percent_of_the_mean_size": 13.7, "mean_absolute_difference_in_changes_between_members_as_percent_of_their_mean_size": 11.9}, "LAK against r²SCAN": {"on_each_member's_sign": {"agree": 3, "disagree": 0, "too_close_to_tell": 2}, "on_each_pair's_order": {"agree": 8, "disagree": 0, "too_close_to_tell": 2}, "mean_difference": -0.0084, "mean_absolute_difference_as_percent_of_the_mean_size": 35.9, "mean_absolute_difference_in_changes_between_members_as_percent_of_their_mean_size": 13.8}}}, {"quantity": "the change in the gap once the lattice is free, in eV", "methods_and_checks": ["Plane-wave PAW calculations in VASP 6.6.1 (our patched build) of ordered supercells with the undoped lattice, on r²SCAN's structures (with rVV10 in a layered host), with no spin–orbit coupling. Our own script unfolds their bands onto the host's. None of these functionals has the carriers' dynamical screening, which narrows a real doped crystal's gap, and only the hybrid has part of their exchange. The gap's narrowing by carriers missed our check: for Si in β-Ga₂O₃ and Zn in GaAs, HSE06 gave only about 12% of that inferred from measurements, and the meta-GGAs about 5%. For 11 isovalent dopants in tetrahedral hosts and In₂O₃, HSE06's change of gap, with the lattice free, always had the measured sign, and a median error of 0.02 eV, or 18% (15 to 34% in the meta-GGAs). It missed our check on the differences between one host's dopants. The array's shape matters. For 147 dopants in two shapes of cell, scaled to one concentration, r²SCAN's change of gap differed by a median of 0.012 eV (28% of it), and for one in ten by over 0.04 eV, or more than its own size. The edges are the host's own, at Γ and at R, and each is the mean of any states that the dopant splits, at one k-point of the cell. Its own states, a split-off one or another valley may lie further into the gap. To that is added the undoped host's change of gap, in r²SCAN, under the strain that would free the doped cell."], "members": [{"member": "Be", "r²SCAN": 0.018, "TASK": 0.017, "LAK": 0.012}, {"member": "C", "note": "In r²SCAN, TASK and LAK a band edge isn't well defined."}, {"member": "Mg", "r²SCAN": 0.002, "TASK": 0.002, "LAK": -0.006}, {"member": "Zn", "r²SCAN": -0.014, "TASK": -0.017, "LAK": -0.022}, {"member": "Cd", "r²SCAN": -0.05, "TASK": -0.057, "LAK": -0.065}], "agreement": {"margin": 0.01, "all methods": {"on_each_member's_sign": {"agree": 3, "disagree": 0, "too_close_to_tell": 1}, "on_each_pair's_order": {"agree": 6, "disagree": 0}}, "TASK against r²SCAN": {"on_each_member's_sign": {"agree": 3, "disagree": 0, "too_close_to_tell": 1}, "on_each_pair's_order": {"agree": 6, "disagree": 0}, "mean_difference": -0.00275, "mean_absolute_difference_as_percent_of_the_mean_size": 13.1, "mean_absolute_difference_in_changes_between_members_as_percent_of_their_mean_size": 10.5}, "LAK against r²SCAN": {"on_each_member's_sign": {"agree": 3, "disagree": 0, "too_close_to_tell": 1}, "on_each_pair's_order": {"agree": 6, "disagree": 0}, "mean_difference": -0.00925, "mean_absolute_difference_as_percent_of_the_mean_size": 44.0, "mean_absolute_difference_in_changes_between_members_as_percent_of_their_mean_size": 12.3}}}, {"quantity": "the Fermi level's depth into the valence band, in eV", "methods_and_checks": ["Plane-wave PAW calculations in VASP 6.6.1 (our patched build) of ordered supercells with the undoped lattice, on r²SCAN's structures (with rVV10 in a layered host), with no spin–orbit coupling. Our own script unfolds their bands onto the host's. The rise of the absorption edge, or of the Fermi level over the valence edge, missed our check: for 10 donors in oxides and GaN, HSE06's was always above the measured one, by a median of 0.24 eV, or 82%, and the meta-GGAs' by 0.23 to 0.29 eV. It had the right order in 39 of the 41 pairs of one lab's samples that differ by over 0.05 eV. Between two shapes of cell, for 120 donors and acceptors in r²SCAN, the dopant's effect on the Fermi level differed by a median of 0.006 eV (2% of its depth), and for one in ten by over 0.04 eV (9%). Its effect on the mass differed by under 4% of the mass for nine in ten."], "members": [{"member": "Be", "r²SCAN": 0.119, "TASK": 0.122, "LAK": 0.118}, {"member": "Mg", "r²SCAN": 0.114, "TASK": 0.117, "LAK": 0.112}, {"member": "Zn", "r²SCAN": 0.118, "TASK": 0.121, "LAK": 0.116}, {"member": "Cd", "r²SCAN": 0.114, "TASK": 0.115, "LAK": 0.109}], "agreement": {"margin": 0.03, "all methods": {"on_each_member's_sign": {"agree": 4, "disagree": 0}, "on_each_pair's_order": {"agree": 0, "disagree": 0, "too_close_to_tell": 6}}, "TASK against r²SCAN": {"on_each_member's_sign": {"agree": 4, "disagree": 0}, "on_each_pair's_order": {"agree": 0, "disagree": 0, "too_close_to_tell": 6}, "mean_difference": 0.0025, "mean_absolute_difference_as_percent_of_the_mean_size": 2.2, "mean_absolute_difference_in_changes_between_members_as_percent_of_their_mean_size": null}, "LAK against r²SCAN": {"on_each_member's_sign": {"agree": 4, "disagree": 0}, "on_each_pair's_order": {"agree": 0, "disagree": 0, "too_close_to_tell": 6}, "mean_difference": -0.0025, "mean_absolute_difference_as_percent_of_the_mean_size": 2.2, "mean_absolute_difference_in_changes_between_members_as_percent_of_their_mean_size": null}}}, {"quantity": "the holes' optical mass, in free electron masses", "methods_and_checks": ["Plane-wave PAW calculations in VASP 6.6.1 (our patched build) of ordered supercells with the undoped lattice, on r²SCAN's structures (with rVV10 in a layered host), with no spin–orbit coupling. Our own script unfolds their bands onto the host's. The masses missed our check against measured plasma energies: for 10 pairs of host and dopant, HSE06's median error was 32%, and the meta-GGAs' 19 to 34%. In HSE06, Mo in In₂O₃ got no mass, and counts as a miss. P in Ge was within 1%, Sn in In₂O₃ about 10% too light, C in GaAs 45% too heavy, and Nb in SrTiO₃ 65% too light. Two labs' masses for Al in ZnO themselves differ by a factor of 1.8. Between two shapes of cell, for 120 donors and acceptors in r²SCAN, the dopant's effect on the Fermi level differed by a median of 0.006 eV (2% of its depth), and for one in ten by over 0.04 eV (9%). Its effect on the mass differed by under 4% of the mass for nine in ten."], "members": [{"member": "Be", "r²SCAN": 0.466, "TASK": 0.463, "LAK": 0.482}, {"member": "Mg", "r²SCAN": 0.487, "TASK": 0.486, "LAK": 0.507}, {"member": "Zn", "r²SCAN": 0.475, "TASK": 0.474, "LAK": 0.495}, {"member": "Cd", "r²SCAN": 0.505, "TASK": 0.51, "LAK": 0.538}], "agreement": {"margin": 0.04, "all methods": {"on_each_member's_sign": {"agree": 4, "disagree": 0}, "on_each_pair's_order": {"agree": 0, "disagree": 0, "too_close_to_tell": 6}}, "TASK against r²SCAN": {"on_each_member's_sign": {"agree": 4, "disagree": 0}, "on_each_pair's_order": {"agree": 0, "disagree": 0, "too_close_to_tell": 6}, "mean_difference": 0.0, "mean_absolute_difference_as_percent_of_the_mean_size": 0.5, "mean_absolute_difference_in_changes_between_members_as_percent_of_their_mean_size": null}, "LAK against r²SCAN": {"on_each_member's_sign": {"agree": 4, "disagree": 0}, "on_each_pair's_order": {"agree": 0, "disagree": 0, "too_close_to_tell": 6}, "mean_difference": 0.0223, "mean_absolute_difference_as_percent_of_the_mean_size": 4.6, "mean_absolute_difference_in_changes_between_members_as_percent_of_their_mean_size": null}}}, {"quantity": "the holes' optical mass over that of the undoped host's rigid bands with as many, less one, in %", "methods_and_checks": ["Plane-wave PAW calculations in VASP 6.6.1 (our patched build) of ordered supercells with the undoped lattice, on r²SCAN's structures (with rVV10 in a layered host), with no spin–orbit coupling. Our own script unfolds their bands onto the host's. Between two shapes of cell, for 120 donors and acceptors in r²SCAN, the dopant's effect on the Fermi level differed by a median of 0.006 eV (2% of its depth), and for one in ten by over 0.04 eV (9%). Its effect on the mass differed by under 4% of the mass for nine in ten."], "members": [{"member": "Be", "r²SCAN": 1.0, "TASK": 1.0, "LAK": 1.0}, {"member": "Mg", "r²SCAN": 6.0, "TASK": 6.0, "LAK": 6.0}, {"member": "Zn", "r²SCAN": 3.0, "TASK": 4.0, "LAK": 4.0}, {"member": "Cd", "r²SCAN": 10.0, "TASK": 12.0, "LAK": 13.0}], "agreement": {"margin": 8.0, "all methods": {"on_each_member's_sign": {"agree": 1, "disagree": 0, "too_close_to_tell": 3}, "on_each_pair's_order": {"agree": 1, "disagree": 0, "too_close_to_tell": 5}}, "TASK against r²SCAN": {"on_each_member's_sign": {"agree": 1, "disagree": 0, "too_close_to_tell": 3}, "on_each_pair's_order": {"agree": 1, "disagree": 0, "too_close_to_tell": 5}, "mean_difference": 0.75, "mean_absolute_difference_as_percent_of_the_mean_size": null, "mean_absolute_difference_in_changes_between_members_as_percent_of_their_mean_size": null}, "LAK against r²SCAN": {"on_each_member's_sign": {"agree": 1, "disagree": 0, "too_close_to_tell": 3}, "on_each_pair's_order": {"agree": 1, "disagree": 0, "too_close_to_tell": 5}, "mean_difference": 1.0, "mean_absolute_difference_as_percent_of_the_mean_size": null, "mean_absolute_difference_in_changes_between_members_as_percent_of_their_mean_size": null}}}, {"quantity": "the lattice's mean linear strain over the dopants' density, in Å³", "methods_and_checks": ["r²SCAN in VASP 6.6.1 (our patched build): the stress of an ordered supercell, relaxed at the undoped lattice, over the host's stiffness. Against measured lattices, for 17 dopants in Si, Ge, diamond, GaAs, GaSb and two oxides, the median error in the strain over the dopants' density was 0.25 Å³, or 9%, with every sign right, which passed our check. In those oxides, Nb's in SrTiO₃ was 1% too large, and Sn's in In₂O₃ 37% too small. It has no layered host."], "members": [{"member": "Be", "r²SCAN": -3.86}, {"member": "C", "note": "In r²SCAN, TASK and LAK a band edge isn't well defined.", "r²SCAN": -6.44}, {"member": "Mg", "r²SCAN": 2.32}, {"member": "Zn", "r²SCAN": -0.26}, {"member": "Cd", "r²SCAN": 3.1}]}, {"quantity": "the scattering potential for holes, in eV Å³", "methods_and_checks": ["Plane-wave PAW calculations in VASP 6.6.1 (our patched build) of ordered supercells with the undoped lattice, on r²SCAN's structures (with rVV10 in a layered host), with no spin–orbit coupling. Our own script unfolds their bands onto the host's. The array folds host states near the valence edge onto each other, and the dopant's self-consistent potential mixes them. The scattering potential is the root-mean-square matrix element between those that first become nearly level, about 0.17 eV from the edge and 0.48 Å⁻¹ apart, times the cell's volume. Where a second band is nearly level at the same wavevector, the mean includes the element with it too, which may be zero by symmetry. In the Born approximation the rate of scattering between them goes as its square. It isn't a mobility, and says nothing of scattering between other states. It's left out where the dopant mixes them strongly with further levels. It hasn't been checked against measurements."], "members": [{"member": "Be", "r²SCAN": 23.0, "TASK": 25.0, "LAK": 24.0}, {"member": "Mg", "r²SCAN": 36.0, "TASK": 35.0, "LAK": 36.0}, {"member": "Zn", "r²SCAN": 47.0, "TASK": 49.0, "LAK": 49.0}], "agreement": {"margin": 10.0, "all methods": {"on_each_member's_sign": {"agree": 3, "disagree": 0}, "on_each_pair's_order": {"agree": 2, "disagree": 0, "too_close_to_tell": 1}}, "TASK against r²SCAN": {"on_each_member's_sign": {"agree": 3, "disagree": 0}, "on_each_pair's_order": {"agree": 2, "disagree": 0, "too_close_to_tell": 1}, "mean_difference": 1.0, "mean_absolute_difference_as_percent_of_the_mean_size": 4.7, "mean_absolute_difference_in_changes_between_members_as_percent_of_their_mean_size": 12.5}, "LAK against r²SCAN": {"on_each_member's_sign": {"agree": 3, "disagree": 0}, "on_each_pair's_order": {"agree": 3, "disagree": 0}, "mean_difference": 1.0, "mean_absolute_difference_as_percent_of_the_mean_size": 2.8, "mean_absolute_difference_in_changes_between_members_as_percent_of_their_mean_size": 8.3}}}]}